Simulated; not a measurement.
{"formula": "SrLaMnFeO6", "space_group": "Pmma", "property": "magnetic ground state among collinear orders", "method": {"name": "r²SCAN+U (U = 1.7 eV on Mn and 2.5 eV on Fe)", "program": "dft", "known_error": "On oxides and halides with a U in our tests, it told rightly whether a magnet has a net moment or is an antiferromagnet in 158 of 184, missed measured ordered moments by 0.3 μB on average, and gave an order to 10 of 11 that really have none. Its competing phases and elements may have used any of our builds. Put on one zero, their energies agreed within 0.13 meV per atom in nine of ten, but about one magnetic run in fifty ended in another state."}, "notes": ["The moments are spins alone, and a site's is that within a sphere whose radius is about 0.4 of its atom's shortest bond.", "A label such as O7 counts that element's sites, in the structure's order.", "In our tests on oxides, the gap in r²SCAN with a U missed measured ones by 0.5 eV on average, and was about as often too wide as too narrow."], "caution": "Some of these results are doubtful; see the notes after them.", "structure": {"cell": {"a": 5.488, "b": 7.683, "c": 10.99}, "sites": [["Sr", "2e", 0.25, 0, 0.1182], ["Sr", "2f", 0.25, 0.5, 0.122], ["La", "2e", 0.25, 0, 0.6288], ["La", "2f", 0.25, 0.5, 0.6297], ["Mn", "4k", 0.25, 0.2535, 0.8776], ["Fe", "4k", 0.25, 0.2468, 0.3727], ["O", "2e", 0.25, 0, 0.3451], ["O", "2e", 0.25, 0, 0.8526], ["O", "2f", 0.25, 0.5, 0.4018], ["O", "2f", 0.25, 0.5, 0.8954], ["O", "4g", 0, 0.2316, 0], ["O", "4h", 0, 0.2178, 0.5], ["O", "8l", 0.0168, 0.2749, 0.7519]], "relaxed_in": "r²SCAN+U (U = 1.7 eV on Mn and 2.5 eV on Fe)", "starting_structure": "a calculated one from the Materials Project"}, "values": {"magnetic_order": "antiferromagnetic", "kind_of_order_is_decided_in_this_method": true, "net_moment_μB_per_formula_unit": 0.0, "site_moments_μB": {"Mn": [2.66, -2.66], "Fe": [3.82, -3.82], "O7": [0.04, -0.04]}, "list_of_orders": [{"order": "the ground state's order (spins opposed in all of the Mn–Mn pairs at 3.79 Å, all of the Fe–Fe pairs at 3.79 Å, all of the Mn–Mn pairs at 3.84 Å, none of the Fe–Mn pairs at 3.89 Å and all of the Fe–Fe pairs at 3.92 Å)", "energy_meV_per_magnetic_atom": -97}, {"order": "spins opposed in all of the Mn–Mn pairs at 3.79 Å, all of the Fe–Fe pairs at 3.79 Å, none of the Mn–Mn pairs at 3.84 Å, none of the Fe–Mn pairs at 3.89 Å and all of the Fe–Fe pairs at 3.92 Å", "energy_meV_per_magnetic_atom": -95}, {"order": "spins opposed in none of the Mn–Mn pairs at 3.79 Å, none of the Fe–Fe pairs at 3.79 Å, all of the Mn–Mn pairs at 3.84 Å, none of the Fe–Mn pairs at 3.89 Å and all of the Fe–Fe pairs at 3.92 Å", "energy_meV_per_magnetic_atom": -51}, {"order": "spins opposed in all of the Mn–Mn pairs at 3.79 Å, all of the Fe–Fe pairs at 3.79 Å, all of the Mn–Mn pairs at 3.84 Å, all of the Fe–Mn pairs at 3.89 Å and all of the Fe–Fe pairs at 3.92 Å", "energy_meV_per_magnetic_atom": -42}, {"order": "parallel spins", "energy_meV_per_magnetic_atom": 0}, {"order": "Fe opposed to Mn (spins opposed in none of the Mn–Mn pairs at 3.79 Å, none of the Fe–Fe pairs at 3.79 Å, none of the Mn–Mn pairs at 3.84 Å, all of the Fe–Mn pairs at 3.89 Å and none of the Fe–Fe pairs at 3.92 Å)", "energy_meV_per_magnetic_atom": 63}]}, "ground_state": {"method": "r²SCAN+U", "program": "dft", "energy_above_hull_meV_per_atom": 20}, "notes_on_the_results": {"notes": ["By their coarse meshes of k-points, the list's energies can be several meV off.", "The crystal's relaxation began in space group P2/c with 40 atoms in the primitive cell, and ended within 0.03 Å of the higher symmetry of space group Pmma.", "The crystal lies 20 meV per atom above another structure of this formula, one from the Materials Project in space group Pc.", "Spins are opposed in all of the Mn–Mn pairs at 3.79 Å and in all of the Fe–Fe pairs at 3.79 Å. The spins form (011) layers 1.6 Å apart, two up and two down. The pairs that O bridges at over 140° are Mn–O–Mn at 3.79 to 3.89 Å (164 to 170°), all opposed; Fe–O–Fe at 3.79 to 3.92 Å (161 to 167°), all opposed; and Fe–O–Mn at 3.89 Å (168°), all parallel.", "This is the lowest state found from 71 collinear starts. The list's distances and energies, per Mn or Fe atom, are from rougher runs with fewer k-points, on one structure close to the final one. With the two compared states relaxed and with the full k-points, this state lies 78 meV per Mn or Fe atom below parallel spins. The list leaves out further states, from −46 up. In the list, the states at −51, 0 and +63 are metals."]}}